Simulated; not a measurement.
{"formula": "Li2TiS3", "space_group": "C2/m", "property": "band gap under pressure", "method": {"name": "r²SCAN, from cells of slightly less and more volume with the shape and atoms relaxed, at 0 K", "program": "dft", "known_error": "In our tests of r²SCAN on nine mostly stiff crystals without moments, the gap's dE/d ln V was on average 1.0 eV from the measured one and its dE/dP 7 meV per GPa, though a soft crystal's error per GPa can be many times that."}, "structure": {"cell": {"a": 6.175, "b": 10.696, "c": 6.315, "beta": 109.22}, "sites": [["Li", "2a", 0, 0, 0], ["Li", "2d", 0, 0.5, 0.5], ["Li", "4g", 0, 0.3371, 0], ["Ti", "4h", 0, 0.1679, 0.5], ["S", "4i", 0.2254, 0, 0.7343], ["S", "8j", 0.2455, 0.1764, 0.2673]], "relaxed_in": "r²SCAN", "starting_structure": "a calculated one from the Alexandria database"}, "values": {"gap_slope_with_pressure_meV_per_GPa": -38.3, "gap_slope_with_log_volume_eV": 2.06, "least_direct_gap_slope_with_log_volume_eV": 1.88, "hydrostatic_bulk_modulus_GPa": 53.6}, "ground_state": {"method": "r²SCAN", "program": "dft", "energy_above_hull_meV_per_atom": 0, "band_gap_eV": 1.02, "magnetic_order": "none"}, "notes_on_the_results": {"notes": ["With 2% less and more volume (steps of 0.02 in ln V), and the shape and atoms relaxed, the pressure changes by +1.13 and −1.02 GPa, which is a bulk modulus of 53.6 GPa. Each 1% of volume changes a by 0.30%, b by 0.29% and c by 0.41%, and the angles too.", "The r²SCAN gap changes by −41 meV when squeezed and by +41 meV when stretched, so dE/d ln V is 2.06 eV and dE/dP is −38.3 meV per GPa.", "The least direct gap changes by −37 meV when squeezed and by +38 meV when stretched, so its dE/d ln V is 1.88 eV and its dE/dP is −35.0 meV per GPa.", "The remaining notes are on the crystal's structure and ground state.", "At its size, the gap in r²SCAN is typically 20 to 40% too narrow, by our tests, and can be under half the real one."]}, "run_times": {"this_property": ["r²SCAN relaxation in a fixed cell, 7 runs (12 atoms, 6×6×6 k-mesh): from 8 s (2 steps) to 18 s (5 steps) on 16 vCPUs (Intel Xeon), summing to 89 s.", "r²SCAN single point with band energies, 3 runs (12 atoms): from 17 s (60 k-points, bands at 48 k-points) to 19 s (5×5×5 k-mesh, bands at 48 k-points) on 4 vCPUs (Intel Xeon), summing to 54 s.", "Together these used 27 vCPU-minutes."]}}